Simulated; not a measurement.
{"formula": "PtSe2", "space_group": "P-3m1", "property": "the electronic and static permittivities, Born charges and optical vibrations at Γ", "method": {"name": "the dielectric response, starting from the crystal as relaxed in revPBE", "program": "our DFT code", "run_in": "revPBE", "as_run": ["Our DFT code calculated the response to a field and the vibrations at Γ by perturbation theory in revPBE, for the relaxed crystal. The k-mesh may be coarse for the vibrations. It wasn't refined further, since a small error in their forces would change the static permittivity by under 4%."], "by_quantity": ["birefringence: revPBE, of the electrons alone, at long wavelengths; in size", "refractive index: revPBE, of the electrons alone, at long wavelengths"], "in_general": "Perturbation theory gives the electronic permittivity and, except in most magnets, the Born charges. Where it can't take the ground state's functional, another stands in. Harmonic vibrations give the ions' part. Against measurements, r²SCAN's electronic permittivity was typically 5% off (HSE06's 2%), at worst 31% high or 66% low, and the top frequency 3%. Across 120 crystals, r²SCAN's static permittivity was typically 4% off below 20, and 21% above. Our DFT code gives the electrons' response and force constants. A repeat uses VASP. Our own scripts take slopes where runs give only forces or Berry phases, impose symmetry and sum rules, find the modes, and apply Gonze and Lee's formulas.", "caveats": ["In our tests r²SCAN's ε∞ was 7% above measurement in GaAs, but 29% in Cu₂O, whose band edge has d states."]}, "notes": ["Our DFT code calculated the response to a field and the vibrations at Γ by perturbation theory in revPBE, for the relaxed crystal. The k-mesh may be coarse for the vibrations. It wasn't refined further, since a small error in their forces would change the static permittivity by under 4%."], "caution": "Some of these results are doubtful; see the notes after them.", "structure": {"cell": {"a": 3.771, "c": 8.731}, "sites": [["Pt", "1a", 0, 0, 0], ["Se", "2d", "1/3", "2/3", 0.1499]], "relaxed_in": "revPBE", "starting_structure": "a measured one from the Crystallography Open Database"}, "values": {"electronic_permittivity": 8.87, "static_permittivity": 9.3, "refractive_index": 2.978, "birefringence": 1.98, "lowest_optical_vibration_at_Γ_in_cm⁻¹": 167, "highest_vibration_at_Γ_without_the_longitudinal_shift_in_cm⁻¹": 220, "highest_vibration_at_Γ_with_the_longitudinal_shift_in_cm⁻¹": 220}, "notes_on_the_results": {"notes": ["Electronic permittivity ε∞, with the ions held: 12.17 in the plane of a and b and 2.27 along c, with a mean of 8.87. Well below the gap and above the vibrations, the mean gives a refractive index of 2.978, and the birefringence is 1.980, with the lower index for a field along c. In revPBE, whose gaps are usually too narrow, the least direct gap is only 1.46 eV, so the index and the figures that follow from it may be too large. In our tests r²SCAN's ε∞ was 7% above measurement in GaAs, but 29% in Cu₂O, whose band edge has d states.", "Born charges in e, as means over directions: Pt +1.55 (principal values −0.03, +2.34 and +2.34), Se −0.78 (principal values −1.17, −1.17 and +0.01).", "Static permittivity, with the ions free and the cell held: 12.8 in the plane of a and b and 2.27 along c, with a mean of 9.31. Of the 0.44 that the ions add to the mean, 0.44 comes from the vibration at 209 cm⁻¹ (kinetic energy 55% Se and 45% Pt). The polar vibrations' mean frequency, weighted by what each adds and taken over inverse squares, is 209 cm⁻¹.", "Optical vibrations at Γ, without the longitudinal shift, in cm⁻¹: 167 (×2), 194, 209* (×2), 220*. Those marked * are infrared-active. The lowest one's kinetic energy is 100% Se, and the highest one's 55% Se and 45% Pt. With the field that a long polar wave brings, the highest frequency in any direction is 220 cm⁻¹."], "on_the_method": {"caveats": ["In revPBE, whose gaps are usually too narrow, the least direct gap is only 1.46 eV, so the index and the figures that follow from it may be too large.", "Its layers, chains or molecules are all but unbound in this functional, so its volume probably depends on where the relaxation stopped."]}}, "run_times": {"this_calculation": ["Our DFT code, revPBE DFPT Γ-point phonons, permittivity and Born charges with their ground state (3 atoms, 243 k-points, 400-point k-mesh for the field's response in a reduced basis): 1.9 min on 4 vCPUs (Intel Xeon)."]}}